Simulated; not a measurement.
{"formula": "SrAg2", "space_group": "Imma", "property": "plasma frequency and Fermi velocity", "method": {"name": "r²SCAN", "program": "The DFT code and BoltzTraP2 26.3.1", "known_error": "In our tests on 28 metals, its plasma frequencies missed the measured ones by 13% in the median and were mostly too high, most of all in the magnets Fe and FeSn, at 1.7 and 2.6 times the measured."}, "notes": ["BoltzTraP2 interpolated the bands from 1619 irreducible k-points. The sums over the Fermi surface are at 300 K, without spin–orbit coupling. The plasma frequency is Drude's, unscreened. All electrons are taken to have one mean free path λ, which isn't calculated. Correlations that make electrons heavier are left out."], "caution": "The crystal's structure or ground state is in some doubt; see the notes after the results.", "structure": {"cell": {"a": 4.809, "b": 7.703, "c": 8.27}, "sites": [["Sr", "4e", 0, 0.25, 0.0448], ["Ag", "8h", 0, 0.0548, 0.6629]], "relaxed_in": "r²SCAN", "starting_structure": "a measured one from the Crystallography Open Database"}, "values": {"plasma_frequency_eV": 4.51, "rms_fermi_velocity_1e5_m_per_s": 7.63, "resistivity_times_mean_free_path_1e-16_ohm_m2": 19.0, "lowest_plasma_frequency_eV": 4.07, "highest_plasma_frequency_eV": 4.95, "resistivity_times_mean_free_path_along_best_axis_1e-16_ohm_m2": 16.1, "resistivity_times_mean_free_path_along_worst_axis_1e-16_ohm_m2": 23.2}, "ground_state": {"method": "r²SCAN", "program": "dft", "energy_above_hull_meV_per_atom": 0, "magnetic_order": "none"}, "notes_on_the_results": {"notes": ["The plasma frequency is 4.95 eV along a, 4.48 along c and 4.07 along b, with a root mean square of 4.51.", "The resistivity times λ is 16.1 × 10⁻¹⁶ Ω m² along a, 19.1 along c and 23.2 along b, with a harmonic mean of 19.0.", "The remaining notes are on the crystal's structure and ground state.", "Learned potentials relaxed some other structures of this formula and put them higher, and DFT didn't calculate them, so one may still be lower."]}, "run_times": {"this_property": ["r²SCAN single point with band energies (6 atoms, 288 k-points, bands at 89 k-points): 26 s on 4 vCPUs (AMD EPYC).", "r²SCAN single point with band energies, 7 runs (6 atoms, 288 k-points): from 7 s (bands at 320 k-points) to 32 s (bands at 809 k-points) on 16 vCPUs, summing to 1.7 min.", "BoltzTraP2, band interpolation and Boltzmann transport, 4 runs (6 atoms, 4 bands): from 8 s (231 irreducible k-points) to 23 s (1,619 irreducible k-points) on 4 vCPUs (AMD EPYC), summing to 49 s.", "Together these used 32 vCPU-minutes."]}}